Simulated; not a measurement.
{"formula": "Ag2RuF6", "space_group": "P4/mnc", "property": "Bader charges", "method": {"name": "r²SCAN, with Bader's analysis of the density", "program": "our DFT code", "known_error": "In our tests on over 100 crystals, our DFT code's and VASP's mean charges of an element differed by 0.01 e in the median, and by about 0.3 e at most, in perchlorates, where our DFT code's match a calculation with all the electrons."}, "notes": ["A Bader charge is not an oxidation state: in a salt it's usually smaller, and in an alloy it also counts how the atoms share the space.", "Our own script averages the atoms' charges, and gives any maximum of the density on a bond between two like atoms of a non-metal or metalloid to those atoms.", "The remaining notes are on the crystal's structure and ground state.", "r²SCAN can choose the wrong magnetic order, or give one to a crystal that really has none."], "caution": "The crystal's structure or ground state is in some doubt; see the notes after the results.", "structure": {"cell": {"a": 5.857, "c": 7.698}, "sites": [["Ag", "4d", 0, 0.5, 0.25], ["Ru", "2a", 0, 0, 0], ["F", "4e", 0, 0, 0.244], ["F", "8h", 0.1482, 0.2989, 0]], "relaxed_in": "r²SCAN", "starting_structure": "a calculated one from the Alexandria database"}, "values": {"mean_charges_e": {"Ag": 0.84, "Ru": 2.15, "F": -0.64}, "mean_basin_volumes_Å3": {"Ag": 19.7, "Ru": 10.2, "F": 13.6}}, "ground_state": {"method": "r²SCAN", "program": "our DFT code", "energy_above_hull_meV_per_atom": 32, "magnetic_order": "antiferromagnetic"}, "notes_on_the_results": {"notes": ["The remaining notes are on the crystal's structure and ground state.", "The crystal lies 32 meV per atom above another structure of this formula, one from OQMD in space group P4_2/mnm.", "Without a U, the gap in r²SCAN of a compound with moments on an open d shell can be several times too narrow.", "The ground state leaves out spin–orbit coupling, which is strong on Ru, and can change or remove the moments, and with them the order and any gap."]}, "run_times": {"this_property": ["Our DFT code, r²SCAN single point with Bader charges (18 atoms, 150 k-points, spin-polarised): 17 s on 16 vCPUs (AMD EPYC)."]}}